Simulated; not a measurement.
{"formula": "La2FeRuAs2O2", "space_group": "P-4m2", "property": "altermagnetism and spin splitting", "method": {"name": "r²SCAN", "program": "dft", "known_error": "Its classing of a given order agreed with a second analysis for all 137 antiferromagnets in our tests, so it is as sure as the calculated order and structure."}, "notes": ["In the calculated order, spins are opposed in all of the Fe–Fe pairs at 4.08 Å and in none at 5.76 Å. The real crystal's pattern can be another.", "The remaining notes are on the crystal's structure and ground state.", "r²SCAN can give a metal moments that are too large, or that the real one lacks, and can choose the wrong order."], "caution": "The crystal's structure or ground state is in some doubt; see the notes after the results.", "structure": {"cell": {"a": 4.076, "c": 8.727}, "sites": [["La", "2g", 0, 0.5, 0.36], ["Fe", "1a", 0, 0, 0], ["Ru", "1b", 0.5, 0.5, 0], ["As", "2g", 0, 0.5, 0.8492], ["O", "1c", 0.5, 0.5, 0.5], ["O", "1d", 0, 0, 0.5]], "relaxed_in": "r²SCAN", "starting_structure": "a calculated one from the Alexandria database"}, "values": {"is_altermagnet": false, "largest_spin_moment_within_a_sphere_μB": 2.7}, "ground_state": {"method": "r²SCAN", "program": "dft", "energy_above_hull_meV_per_atom": 40, "magnetic_order": "antiferromagnetic"}, "notes_on_the_results": {"notes": ["It isn't an altermagnet, since a translation takes one spin's atoms to the other's, which makes the two spins' bands the same at every k-point. None of the orders that were searched is one.", "The remaining notes are on the crystal's structure and ground state.", "The ground state's bands, in r²SCAN, touch or overlap only slightly, and that functional can close a real gap."]}}